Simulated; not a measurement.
{"subject": "Diffusion of the N interstitial along the (11-21) twin boundary of TaN (WC type)", "series": ["Interstitials diffusing along the (11-21) twin boundary of TaN (WC type), in which the moving element changes", "Diffusion of the N interstitial along grain boundaries of TaN (WC type), in which the boundary changes"], "method": "Plane-wave PAW r²SCAN, at a cutoff of 510 eV, with no spin–orbit coupling, zero-point energy, tunnelling or entropy. The periodic cell has 176 sites and one defect, 8.2 Å from its images. Its size is fixed, as are the atoms at its second boundary, 14.7 Å away. The perfect crystal's cell has 128 sites, and meshes that are about as dense. The perfect crystal's lowest form was also relaxed in r²SCAN in a cell of 432 sites. That changes its lowest energy by -0.12 eV in r²SCAN, and the segregation energies count from there. PBEsol and RPBE take r²SCAN's change. The perfect crystal's barriers are still the smaller cell's. A learned potential proposed the defect's forms and the hops between them, some of several atoms at once, within about 4.5 Å of the boundary. An optimiser of ours then relaxed on r²SCAN's forces the forms that might be lowest, and the forms and saddles of the lowest routes, aiming at 0.03 eV/Å, on 6 k-points and with a Gaussian smearing of 0.25 eV. Those runs had no spin. Hops in which atoms pass from site to site in a ring round the cell were left out. Each relaxed hop was traced from end to end, in steps that move no atom by more than about 1 Å, so a short one may have no points but its ends and its top. No frequencies were calculated. Each energy is a single point on 31 k-points, with a search for lower electronic states, extrapolated from a smearing of 0.15 eV. There the program solves a few k-points and interpolates to the rest, and the search's trials take a coarser mesh. The other methods are such single points on r²SCAN's deciding structures, on 31 k-points, scaled to their own volume of TaN: PBEsol (480 eV, lengths × 0.9954) and RPBE (480 eV, lengths × 1.0098). Lengths, charges and moments are r²SCAN's. A route is a chain of hops that carries the defect on without end, at least partly along the named direction, and its migration barrier is its highest point over that defect's lowest form. Of the host's atoms only N was sent from site to site, so forms and routes with antisites weren't sought, though any that turned up count. They could raise or lower the barrier. The clean boundary has the crystal's composition, and a strongly bound defect may mean that a real one doesn't. Each migration barrier counts from the lowest state in its own cell, so where the boundary binds the mover it can have a higher one than the crystal and still carry more.", "known_errors": "In random cases without a gap, a second search, twice as hard and on another potential, changed the easiest direction's value by 0.03 eV on average (2% of the mean value), and by over 0.1 eV in 4 of 32, and the other direction's by 0.02 eV on average (1% of the mean value), and by over 0.1 eV in 3 of 32. In tests, mostly of metals' grain boundaries, a new search in a cell of about twice the area changed the easiest direction's value by 0.15 eV on average (8% of the mean value), and by over 0.1 eV in 7 of 12, and the other direction's by 0.13 eV on average (6% of the mean value), and by over 0.1 eV in 3 of 11. One ordered boundary or interface at 0 K isn't a real one, which is more disordered and has many routes. ", "lab_check": "Too few measurements could be compared to pass or fail our migration barriers in conducting compounds. The mean error of r²SCAN was 1.56 eV for 3 loosely measured activation energies of guests in films of TiN (205% of their size, with all of ours too high). Such measurements disagree widely, and a film may have open gaps between its grains.", "clean_boundary": {"method": "r²SCAN", "crystal": "WC type", "disorientation_deg": 78.97, "energy_J_m2": 2.446, "excess_volume_A": 0.28, "roomiest_hole_radius_A": 1.85, "roomiest_hole_radius_in_the_bulk_A": 1.84, "repeat_in_coincidence_cells": 1, "found_by": "A search of 649 trials on interatomic potentials, ranked by the learned PET-MAD, varied the grains' slide, the boundary's number of atoms and its repeat, at the crystal's composition. r²SCAN relaxed the lowest candidates, and this is the lowest of those that ended soundly, or the simplest that ties with it."}, "in_the_perfect_crystal": [{"defect": "the N interstitial", "searched": {"PET-MAD": {"starts": 44, "forms": 4, "paths": 220}, "r²SCAN": {"forms": 3, "paths": 1}}, "forms": [{"form": "A", "N_atom_farthest_off_a_site": {"neighbours_A": {"Ta": [1.83, 1.83, 1.83]}, "next_atom_beyond_those_A": 2.38, "Voronoi_volume_A3": 8.2, "from_the_nearest_N_site_A": 2.23, "Bader_charge_e": -1.38}, "host_atoms_well_off_their_sites": 1, "over_the_lowest_form_eV": {"r²SCAN": 0.0}}, {"form": "B", "N_atom_farthest_off_a_site": {"neighbours_A": {"N": [1.3]}, "next_atom_beyond_those_A": 1.98, "Voronoi_volume_A3": 8.3, "from_the_nearest_N_site_A": 0.65, "Bader_charge_e": -1.04}, "over_the_lowest_form_eV": {"r²SCAN": 0.39}}, {"form": "C", "N_atom_farthest_off_a_site": {"neighbours_A": {"N": [1.34]}, "next_atom_beyond_those_A": 2.03, "Voronoi_volume_A3": 8.3, "from_the_nearest_N_site_A": 0.7, "Bader_charge_e": -1.09}, "over_the_lowest_form_eV": {"r²SCAN": 1.2}}], "main_hops": [{"hop": 1, "between_forms": ["A", "C"], "atoms_that_move_A": [["N", 1.78]], "N_at_the_top": {"neighbours_A": {"N": [1.72], "Ta": [1.9, 1.98]}, "next_atom_beyond_those_A": 2.19, "Voronoi_volume_A3": 8.3, "Bader_charge_e": -1.24}, "top_over_its_two_ends_eV": {"r²SCAN": [2.7, 1.5]}, "top_over_the_lowest_form_eV": {"r²SCAN": 2.7}}], "lowest_route_in_any_direction": {"hops_in_a_repeat": 2, "repeat_A": 2.88, "highest_hop": 1, "migration_barrier_eV": {"r²SCAN": 2.7, "PBEsol": 2.22, "RPBE": 2.42}}}], "at_the_boundary": [{"defect": "the N interstitial", "searched": {"PET-MAD": {"starts": 113, "forms": 21, "paths": 1320}, "r²SCAN": {"forms": 9, "paths": 11, "further_tops_looked_at": 24}}, "forms": [{"form": "A", "N_atom_farthest_off_a_site": {"height_A": 0.75, "neighbours_A": {"N": [1.41]}, "next_atom_beyond_those_A": 1.99, "Voronoi_volume_A3": 9.0, "from_the_nearest_N_site_A": 1.38, "Bader_charge_e": -1.06}, "host_atoms_well_off_their_sites": 1, "over_the_lowest_form_eV": {"r²SCAN": 0.0}}, {"form": "B", "N_atom_farthest_off_a_site": {"height_A": 0.42, "neighbours_A": {"N": [1.37]}, "next_atom_beyond_those_A": 2.01, "Voronoi_volume_A3": 8.9, "from_the_nearest_N_site_A": 0.7, "Bader_charge_e": -1.08}, "over_the_lowest_form_eV": {"r²SCAN": 0.3}}, {"form": "C", "N_atom_farthest_off_a_site": {"height_A": 0.69, "neighbours_A": {"Ta": [1.85, 1.88, 1.93]}, "next_atom_beyond_those_A": 2.22, "Voronoi_volume_A3": 9.8, "from_the_nearest_N_site_A": 1.87, "Bader_charge_e": -1.39}, "host_atoms_well_off_their_sites": 1, "over_the_lowest_form_eV": {"r²SCAN": 0.36}}, {"form": "D", "N_atom_farthest_off_a_site": {"height_A": 0.68, "neighbours_A": {"Ta": [1.81, 1.88, 1.9]}, "next_atom_beyond_those_A": 2.39, "Voronoi_volume_A3": 9.3, "from_the_nearest_N_site_A": 2.18, "Bader_charge_e": -1.41}, "host_atoms_well_off_their_sites": 1, "over_the_lowest_form_eV": {"r²SCAN": 0.53}}, {"form": "E", "N_atom_farthest_off_a_site": {"height_A": 0.88, "neighbours_A": {"N": [1.34]}, "next_atom_beyond_those_A": 2.02, "Voronoi_volume_A3": 8.6, "from_the_nearest_N_site_A": 0.97, "Bader_charge_e": -1.01}, "host_atoms_well_off_their_sites": 1, "over_the_lowest_form_eV": {"r²SCAN": 0.69}}, {"form": "F", "N_atom_farthest_off_a_site": {"height_A": 0.64, "neighbours_A": {"Ta": [1.84, 1.88, 2.05, 2.15], "N": [2.19, 2.35]}, "next_atom_beyond_those_A": 2.65, "Voronoi_volume_A3": 9.0, "from_the_nearest_N_site_A": 1.91, "Bader_charge_e": -1.51}, "host_atoms_well_off_their_sites": 1, "over_the_lowest_form_eV": {"r²SCAN": 0.88}}, {"form": "G", "N_atom_farthest_off_a_site": {"height_A": 0.29, "neighbours_A": {"N": [1.43]}, "next_atom_beyond_those_A": 2.12, "Voronoi_volume_A3": 8.8, "from_the_nearest_N_site_A": 1.23, "Bader_charge_e": -0.99}, "host_atoms_well_off_their_sites": 1, "over_the_lowest_form_eV": {"r²SCAN": 0.9}}, {"form": "H", "N_atom_farthest_off_a_site": {"height_A": 0.85, "neighbours_A": {"N": [1.39]}, "next_atom_beyond_those_A": 1.99, "Voronoi_volume_A3": 8.5, "from_the_nearest_N_site_A": 1.09, "Bader_charge_e": -1.17}, "host_atoms_well_off_their_sites": 1, "over_the_lowest_form_eV": {"r²SCAN": 1.29}}], "main_hops": [{"hop": 1, "between_forms": ["C", "C"], "atoms_that_move_A": [["N", 2.75], ["N", 1.9]], "N_at_the_top": {"height_A": 0.91, "neighbours_A": {"Ta": [1.86, 1.96]}, "next_atom_beyond_those_A": 2.25, "Voronoi_volume_A3": 10.6, "Bader_charge_e": -1.44}, "top_over_its_two_ends_eV": {"r²SCAN": [1.2, 1.2]}, "top_over_the_lowest_form_eV": {"r²SCAN": 1.56}}], "lowest_route_along_[1-100]": {"hops_in_a_repeat": 1, "repeat_A": {"[1-100]": 2.54, "[11-2-6]": 3.24}, "highest_hop": 1, "migration_barrier_eV": {"r²SCAN": 1.56, "PBEsol": 1.82, "RPBE": 1.41}}, "lowest_route_along_[11-2-6]": {"hops_in_a_repeat": 1, "repeat_A": {"[1-100]": 2.54, "[11-2-6]": 3.24}, "highest_hop": 1, "migration_barrier_eV": {"r²SCAN": 1.56, "PBEsol": 1.82, "RPBE": 1.41}}}], "result": {"in the perfect crystal": {"migration_barrier_eV": {"r²SCAN": 2.7, "PBEsol": 2.22, "RPBE": 2.42}}, "along [1-100]": {"migration_barrier_eV": {"r²SCAN": 1.56, "PBEsol": 1.82, "RPBE": 1.41}}, "along [11-2-6]": {"migration_barrier_eV": {"r²SCAN": 1.56, "PBEsol": 1.82, "RPBE": 1.41}}, "segregation_energy_eV_negative_if_bound": {"r²SCAN": -2.23, "PBEsol": -2.56, "RPBE": -2.13}, "easiest_top_over_the_lowest_state_in_the_perfect_crystal_eV": {"r²SCAN": -0.67, "PBEsol": -0.75, "RPBE": -0.72}, "easiest_direction_less_the_perfect_crystal_eV": {"r²SCAN": -1.14, "PBEsol": -0.4, "RPBE": -1.01}, "agreement": "The methods agree on the sign. In r²SCAN, PBEsol and RPBE the migration barrier is lower along the boundary. They span 0.74 eV, or 65% of the largest.", "with_the_segregation_energy_counted": {"about": "That difference plus the segregation energy is the change in the activation energy of the flux that this defect carries, while it's dilute and in equilibrium with the perfect crystal. A strongly bound one soon fills its sites, and then gains less. Another defect may carry more.", "easiest_direction_less_the_perfect_crystal_eV": {"r²SCAN": -3.36, "PBEsol": -2.96, "RPBE": -3.14}, "agreement": "The methods agree on the sign. In r²SCAN, PBEsol and RPBE that flux has a lower activation energy along the boundary. They span 0.40 eV, or 12% of the largest."}, "log10_rates": {"about": "The common logarithm of (kT/h) exp(−E/kT), per second, with that migration barrier as E. The prefactor is assumed, and entropies and correlation are left out, so it may be off by a few powers of ten. It's for a defect that is already there.", "at_100_C": {"easiest direction": {"r²SCAN": -8.2, "PBEsol": -11.7, "RPBE": -6.2, "spread": 5.5}, "perfect crystal": {"r²SCAN": -23.6, "PBEsol": -17.1, "RPBE": -19.8, "spread": 6.5}}, "at_400_C": {"easiest direction": {"r²SCAN": 1.5, "PBEsol": -0.5, "RPBE": 2.6, "spread": 3.1}, "perfect crystal": {"r²SCAN": -7.1, "PBEsol": -3.5, "RPBE": -5.0, "spread": 3.6}}}}, "structures": {"of": "the N interstitial, at the boundary, relaxed in r²SCAN", "cell_A": [[5.0862, 6.4738, 0.0], [-5.0862, 6.4738, 0.0], [0.0, 0.0, 29.3503]], "boundary_at_z_A": 14.68, "symbols": "Ta Ta Ta Ta Ta Ta Ta Ta N N N N N N N N N N N N Ta Ta Ta Ta Ta Ta Ta Ta Ta Ta Ta Ta Ta Ta Ta Ta Ta Ta Ta Ta Ta Ta Ta Ta Ta Ta Ta Ta Ta Ta Ta Ta Ta Ta Ta Ta Ta Ta Ta Ta Ta Ta Ta Ta Ta Ta Ta Ta Ta Ta Ta Ta Ta Ta Ta Ta Ta Ta Ta Ta Ta Ta Ta Ta Ta Ta Ta Ta Ta Ta Ta Ta Ta Ta Ta Ta Ta Ta Ta Ta N N N N N N N N N N N N N N N N N N N N N N N N N N N N N N N N N N N N N N N N N N N N N N N N N N N N N N N N N N N N N N N N N N N N N N N N N N N N N", "lowest_form_A": [[1.46, 3.14, 0.83], [-1.46, 3.14, 28.52], [-1.08, 6.38, 0.83], [-4.0, 6.38, 28.52], [4.0, 6.38, 0.83], [1.08, 6.38, 28.52], [1.46, 9.62, 0.83], [-1.46, 9.62, 28.52], [0.0, 4.42, 0.0], [-0.19, 1.8, 1.52], [0.19, 1.8, 27.83], [-2.54, 7.65, 0.0], [-2.73, 5.04, 1.52], [-2.36, 5.04, 27.83], [2.54, 7.65, 0.0], [2.36, 5.04, 1.52], [2.73, 5.04, 27.83], [-0.0, 10.89, 0.0], [-0.19, 8.28, 1.52], [0.19, 8.28, 27.83], [-1.03, 3.79, 2.07], [1.52, 4.47, 3.4], [-1.02, 5.12, 4.7], [-1.02, 2.54, 6.01], [1.53, 3.2, 7.32], [-1.01, 3.86, 8.62], [-1.01, 1.28, 9.93], [1.54, 1.93, 11.22], [-1.0, 2.62, 12.56], [1.53, 3.21, 13.8], [-1.49, 3.32, 15.51], [0.98, 2.72, 16.86], [-1.56, 2.04, 18.12], [1.01, 1.39, 19.43], [1.01, 3.95, 20.74], [-1.53, 3.27, 22.04], [1.01, 2.6, 23.34], [1.02, 5.16, 24.65], [-1.52, 4.5, 25.95], [1.03, 3.81, 27.28], [-3.57, 7.03, 2.07], [-1.02, 7.7, 3.4], [-3.56, 8.36, 4.7], [-3.56, 5.78, 6.01], [-1.01, 6.43, 7.31], [-3.56, 7.09, 8.62], [-3.56, 4.52, 9.93], [-1.01, 5.17, 11.22], [-3.57, 5.84, 12.6], [-1.06, 6.47, 13.79], [-4.07, 6.53, 15.53], [-1.52, 5.94, 16.74], [-4.05, 5.3, 18.16], [-1.53, 4.62, 19.42], [-1.53, 7.19, 20.72], [-4.07, 6.51, 22.04], [-1.53, 5.84, 23.34], [-1.53, 8.4, 24.64], [-4.07, 7.73, 25.95], [-1.52, 7.04, 27.28], [1.51, 7.03, 2.07], [4.07, 7.7, 3.4], [1.52, 8.36, 4.7], [1.53, 5.78, 6.01], [4.07, 6.44, 7.32], [1.53, 7.09, 8.62], [1.53, 4.52, 9.93], [4.07, 5.17, 11.25], [1.52, 5.84, 12.56], [3.99, 6.56, 13.82], [1.06, 6.57, 15.5], [3.56, 5.96, 16.83], [1.01, 5.28, 18.12], [3.55, 4.62, 19.43], [3.55, 7.18, 20.74], [1.01, 6.51, 22.03], [3.56, 5.84, 23.34], [3.56, 8.4, 24.65], [1.02, 7.73, 25.95], [3.57, 7.04, 27.28], [-1.03, 10.27, 2.07], [1.52, 10.94, 3.4], [-1.02, 11.59, 4.7], [-1.02, 9.01, 6.01], [1.53, 9.67, 7.32], [-1.01, 10.33, 8.62], [-1.01, 7.75, 9.91], [1.54, 8.4, 11.21], [-1.0, 9.05, 12.51], [1.53, 9.68, 13.78], [-1.04, 10.24, 15.12], [1.01, 9.19, 16.76], [-1.54, 8.55, 18.09], [1.0, 7.86, 19.41], [1.01, 10.42, 20.74], [-1.53, 9.75, 22.04], [1.01, 9.07, 23.34], [1.02, 11.64, 24.65], [-1.52, 10.97, 25.95], [1.03, 10.28, 27.28], [-0.18, 5.75, 2.74], [-0.18, 3.17, 4.06], [-0.17, 0.59, 5.36], [-0.17, 4.49, 6.66], [-0.16, 1.91, 7.97], [-0.16, 5.81, 9.27], [-0.17, 3.23, 10.57], [-0.17, 0.65, 11.9], [-0.18, 4.6, 13.12], [-0.07, 2.01, 14.62], [0.18, 4.7, 16.22], [0.14, 0.78, 17.5], [0.16, 3.34, 18.79], [0.16, 5.91, 20.07], [0.16, 1.99, 21.39], [0.16, 4.56, 22.69], [0.17, 0.64, 23.99], [0.18, 3.2, 25.29], [0.18, 5.77, 26.61], [-2.72, 8.98, 2.74], [-2.72, 6.4, 4.06], [-2.71, 3.83, 5.36], [-2.71, 7.73, 6.66], [-2.71, 5.14, 7.97], [-2.71, 9.04, 9.27], [-2.71, 6.46, 10.58], [-2.72, 3.9, 11.89], [-2.68, 7.82, 13.08], [-2.56, 5.27, 14.68], [-2.56, 7.87, 16.23], [-2.37, 4.0, 17.45], [-2.37, 6.59, 18.75], [-2.38, 9.14, 20.07], [-2.38, 5.23, 21.38], [-2.38, 7.79, 22.69], [-2.37, 3.88, 23.99], [-2.37, 6.44, 25.29], [-2.36, 9.01, 26.61], [2.36, 8.98, 2.74], [2.37, 6.4, 4.06], [2.37, 3.83, 5.36], [2.38, 7.73, 6.66], [2.38, 5.14, 7.97], [2.38, 9.05, 9.27], [2.38, 6.46, 10.57], [2.38, 3.89, 11.88], [2.38, 7.84, 13.08], [2.48, 5.28, 14.58], [2.69, 7.94, 16.23], [2.7, 4.05, 17.56], [2.69, 6.57, 18.79], [2.7, 9.14, 20.08], [2.7, 5.23, 21.39], [2.71, 7.79, 22.69], [2.71, 3.88, 23.99], [2.72, 6.44, 25.29], [2.72, 9.01, 26.61], [-0.18, 12.22, 2.74], [-0.18, 9.64, 4.06], [-0.17, 7.06, 5.36], [-0.17, 10.96, 6.66], [-0.16, 8.38, 7.96], [-0.17, 12.28, 9.28], [-0.16, 9.71, 10.57], [-0.16, 7.11, 11.87], [-0.19, 11.03, 13.23], [0.01, 8.45, 14.58], [0.22, 11.28, 16.36], [0.15, 7.26, 17.42], [0.16, 9.8, 18.77], [0.17, 12.38, 20.09], [0.16, 8.46, 21.38], [0.17, 11.03, 22.69], [0.17, 7.12, 23.99], [0.18, 9.68, 25.29], [0.18, 12.24, 26.61], [-2.59, 9.03, 15.43]], "top_of_the_easiest_route_A": [[1.46, 3.14, 0.83], [-1.46, 3.14, 28.52], [-1.08, 6.38, 0.83], [-4.0, 6.38, 28.52], [4.0, 6.38, 0.83], [1.08, 6.38, 28.52], [1.46, 9.62, 0.83], [-1.46, 9.62, 28.52], [0.0, 4.42, 0.0], [-0.19, 1.8, 1.52], [0.19, 1.8, 27.83], [-2.54, 7.65, 0.0], [-2.73, 5.04, 1.52], [-2.36, 5.04, 27.83], [2.54, 7.65, 0.0], [2.36, 5.04, 1.52], [2.73, 5.04, 27.83], [0.0, 10.89, 0.0], [-0.19, 8.28, 1.52], [0.19, 8.28, 27.83], [-1.04, 3.79, 2.07], [1.51, 4.46, 3.4], [-1.04, 5.11, 4.7], [-1.04, 2.53, 6.0], [1.5, 3.18, 7.3], [-1.05, 3.84, 8.6], [-1.06, 1.26, 9.9], [1.48, 1.9, 11.2], [-1.09, 2.57, 12.52], [1.36, 3.15, 13.79], [-1.36, 3.39, 15.41], [1.09, 2.61, 16.98], [-1.48, 2.08, 18.12], [1.06, 1.37, 19.5], [1.05, 3.97, 20.73], [-1.5, 3.29, 22.04], [1.04, 2.61, 23.35], [1.03, 5.17, 24.65], [-1.51, 4.5, 25.95], [1.03, 3.81, 27.28], [-3.58, 7.03, 2.07], [-1.03, 7.7, 3.4], [-3.58, 8.35, 4.7], [-3.59, 5.76, 6.0], [-1.05, 6.42, 7.31], [-3.6, 7.08, 8.6], [-3.6, 4.49, 9.91], [-1.06, 5.15, 11.2], [-3.6, 5.82, 12.52], [-1.09, 6.41, 13.8], [-4.0, 6.59, 15.45], [-1.58, 6.05, 16.9], [-4.07, 5.3, 18.11], [-1.48, 4.64, 19.42], [-1.49, 7.2, 20.76], [-4.04, 6.52, 22.05], [-1.5, 5.85, 23.35], [-1.51, 8.41, 24.65], [-4.06, 7.74, 25.95], [-1.51, 7.05, 27.28], [1.51, 7.03, 2.07], [4.06, 7.7, 3.4], [1.5, 8.35, 4.7], [1.5, 5.77, 6.0], [4.04, 6.42, 7.3], [1.49, 7.08, 8.61], [1.49, 4.49, 9.91], [4.03, 5.14, 11.2], [1.48, 5.82, 12.54], [4.05, 6.47, 13.75], [1.29, 6.89, 15.28], [3.58, 5.99, 16.78], [1.06, 5.33, 18.08], [3.59, 4.65, 19.43], [3.58, 7.2, 20.74], [1.05, 6.53, 22.04], [3.58, 5.85, 23.35], [3.58, 8.41, 24.65], [1.03, 7.74, 25.95], [3.58, 7.05, 27.28], [-1.04, 10.26, 2.07], [1.51, 10.93, 3.4], [-1.04, 11.58, 4.7], [-1.04, 9.0, 6.0], [1.5, 9.66, 7.3], [-1.05, 10.31, 8.61], [-1.05, 7.74, 9.92], [1.47, 8.39, 11.24], [-1.08, 9.07, 12.58], [1.45, 9.76, 13.81], [-1.48, 9.88, 15.53], [1.08, 9.25, 16.78], [-1.46, 8.56, 18.16], [1.06, 7.89, 19.42], [1.05, 10.44, 20.74], [-1.5, 9.76, 22.05], [1.04, 9.09, 23.35], [1.04, 11.64, 24.65], [-1.51, 10.97, 25.95], [1.03, 10.28, 27.28], [-0.19, 5.74, 2.74], [-0.19, 3.16, 4.05], [-0.19, 0.58, 5.35], [-0.2, 4.48, 6.65], [-0.2, 1.89, 7.96], [-0.21, 5.79, 9.26], [-0.22, 3.2, 10.55], [-0.23, 0.64, 11.82], [-0.21, 4.56, 13.07], [-0.2, 1.87, 14.42], [-0.3, 5.7, 15.53], [0.18, 0.73, 17.45], [0.22, 3.37, 18.79], [0.22, 5.92, 20.06], [0.2, 2.01, 21.4], [0.19, 4.57, 22.69], [0.19, 0.65, 24.0], [0.19, 3.21, 25.3], [0.19, 5.77, 26.61], [-2.73, 8.98, 2.74], [-2.74, 6.4, 4.05], [-2.74, 3.82, 5.35], [-2.74, 7.71, 6.65], [-2.74, 5.13, 7.96], [-2.75, 9.03, 9.26], [-2.75, 6.45, 10.55], [-2.76, 3.87, 11.87], [-2.77, 7.77, 13.13], [-2.72, 5.21, 14.47], [-2.35, 7.99, 16.25], [-2.31, 4.08, 17.41], [-2.35, 6.61, 18.85], [-2.34, 9.16, 20.11], [-2.34, 5.24, 21.39], [-2.35, 7.81, 22.7], [-2.35, 3.89, 24.0], [-2.35, 6.45, 25.3], [-2.35, 9.01, 26.61], [2.35, 8.98, 2.74], [2.35, 6.4, 4.05], [2.35, 3.82, 5.35], [2.35, 7.71, 6.66], [2.34, 5.13, 7.96], [2.33, 9.02, 9.26], [2.32, 6.44, 10.57], [2.32, 3.86, 11.9], [2.28, 7.79, 13.19], [2.69, 5.43, 14.76], [2.81, 8.05, 16.25], [2.77, 4.05, 17.52], [2.74, 6.6, 18.77], [2.75, 9.17, 20.08], [2.74, 5.25, 21.39], [2.74, 7.81, 22.69], [2.73, 3.89, 24.0], [2.73, 6.45, 25.3], [2.73, 9.01, 26.61], [-0.19, 12.22, 2.74], [-0.19, 9.64, 4.05], [-0.19, 7.05, 5.35], [-0.2, 10.95, 6.65], [-0.2, 8.37, 7.96], [-0.21, 12.26, 9.26], [-0.22, 9.68, 10.57], [-0.22, 7.1, 11.89], [-0.2, 11.05, 13.09], [-0.09, 8.57, 14.64], [0.16, 11.2, 16.21], [0.24, 7.33, 17.5], [0.21, 9.84, 18.79], [0.2, 12.38, 20.09], [0.2, 8.48, 21.39], [0.2, 11.04, 22.7], [0.19, 7.12, 24.0], [0.19, 9.69, 25.3], [0.19, 12.24, 26.61], [0.96, 3.83, 15.58]]}, "run_times": ["search for forms and paths on the learned potential PET-MAD, 2 runs (177 atoms): 1,252 to 5,741 s each on 16 vCPUs (Intel Xeon).", "r²SCAN relaxations of forms, paths and saddles in the DFT code, in which at least one calculation stopped for want of memory, 40 runs: 302 to 1,363 s each on 8 vCPUs (AMD EPYC, AMD EPYC 9755, Intel Xeon).", "r²SCAN relaxations of forms, paths and saddles in the DFT code, 40 runs (177 atoms): 238 to 29,738 s each on 16 vCPUs (AMD EPYC, AMD EPYC 9755, Intel Xeon, Intel Xeon 6975P-C, Intel Xeon Platinum 8259CL).", "search for forms and paths on the learned potential PET-MAD, 14 runs (129 to 177 atoms): 1,065 to 3,209 s each on 8 vCPUs (AMD EPYC, Intel Xeon).", "r²SCAN relaxations of forms, paths and saddles in the DFT code, 6 runs (129 to 177 atoms): 568 to 3,908 s each on 8 vCPUs (AMD EPYC 9755, Intel Xeon).", "r²SCAN single point, with a search for lower electronic states, in the DFT code, 16 runs (129 to 433 atoms): 38 to 117 s each on one H100.", "PBEsol stresses of the perfect crystal, for its lattice, in the DFT code (2 atoms): 7 s on 16 vCPUs (AMD EPYC).", "PBEsol single point, with a search for lower electronic states, in the DFT code, 4 runs (129 to 177 atoms): 26 to 37 s each on one H100.", "RPBE stresses of the perfect crystal, for its lattice, in the DFT code (2 atoms): 10 s on 16 vCPUs (AMD EPYC).", "RPBE single point, with a search for lower electronic states, in the DFT code, 4 runs (129 to 177 atoms): 29 to 39 s each on one H100.", "r²SCAN single point, with a search for lower electronic states, in the DFT code, 2 runs (128 to 176 atoms): 491 to 1,154 s each on 16 vCPUs (AMD EPYC, Intel Xeon).", "PBEsol single point, with a search for lower electronic states, in the DFT code, 2 runs (128 to 176 atoms): 308 to 2,085 s each on 16 vCPUs (AMD EPYC, AMD EPYC 9755).", "RPBE single point, with a search for lower electronic states, in the DFT code, 2 runs (128 to 176 atoms): 261 to 969 s each on 16 vCPUs (AMD EPYC, Intel Xeon 6975P-C).", "r²SCAN relaxation (129 atoms): 339 s on 8 vCPUs (AMD EPYC).", "r²SCAN relaxation (433 atoms): 31 s on one H100."]}